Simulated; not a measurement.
{"formula": "Co2RuIr9", "space_group": "P4/mmm", "property": "magnetic ground state among collinear orders", "method": {"name": "r²SCAN", "program": "dft", "known_error": "On metals of V to Ni other than oxides and halides in our tests, it told rightly whether a magnet has a net moment or is an antiferromagnet in 82 of 96, made strong magnets' net moments 14% too large on average, and gave moments to 13 of 22 that have no magnetic order. Its competing phases and elements may have used any of our builds. Put on one zero, their energies agreed within 0.13 meV per atom in nine of ten, but about one magnetic run in fifty ended in another state."}, "notes": ["The moments are spins alone, and a site's is that within a sphere whose radius is about 0.4 of its atom's shortest bond.", "A label such as Ir4 counts that element's sites, in the structure's order.", "The values with spin–orbit coupling rest on a further run, with no atom moved and the spins started along c. All the others leave it out.", "r²SCAN puts the magnetic metals Cr, Fe and Co too low in energy beside many of their compounds, so one that has been made can seem unstable, most of all where that element is among its competing phases.", "Plain r²SCAN's moments in the antiferromagnetic metals that we tested were about right where the measured ones are large, but 1 to 2 μB too high where those are about 2 μB or less. Plain r²SCAN also gives moments, small or large, to many metals that have no magnetic order."], "caution": "Some of these results are doubtful; see the notes after them.", "structure": {"cell": {"a": 3.798, "c": 11.404}, "sites": [["Co", "2g", 0, 0, 0.3383], ["Ru", "1a", 0, 0, 0], ["Ir", "1c", 0.5, 0.5, 0], ["Ir", "2e", 0, 0.5, 0.5], ["Ir", "2h", 0.5, 0.5, 0.3334], ["Ir", "4i", 0, 0.5, 0.1673]], "relaxed_in": "r²SCAN", "starting_structure": "a calculated one from the Alexandria database"}, "values": {"magnetic_order": "antiferromagnetic", "kind_of_order_is_decided_in_this_method": true, "net_moment_μB_per_formula_unit": 0.0, "site_moments_μB": {"Co": [2.05, -2.05], "Ru": [0.08, -0.08], "Ir4": [0.05, -0.05, 0.0]}, "with_spin_orbit": {"sizes_of_spin_moments_μB": {"Co": 2.0}}, "without_it_on_the_same_k_points": {"sizes_of_spin_moments_μB": {"Co": 2.04}}, "list_of_orders": [{"order": "the ground state's order (spins opposed in all of the Co–Co pairs at 3.74 Å, half at 3.80 Å and none at 7.63 Å)", "energy_meV_per_magnetic_atom": -88}, {"order": "spins opposed in none of the Co–Co pairs at 3.74 Å, half at 3.80 Å and none at 7.63 Å", "energy_meV_per_magnetic_atom": -81}, {"order": "spins opposed in all of the Co–Co pairs at 3.74 Å, half at 3.80 Å and all at 7.63 Å", "energy_meV_per_magnetic_atom": -78}, {"order": "spins opposed in none of the Co–Co pairs at 3.74 Å, half at 3.80 Å and all at 7.63 Å", "energy_meV_per_magnetic_atom": -70}, {"order": "parallel spins", "energy_meV_per_magnetic_atom": 0}]}, "ground_state": {"method": "r²SCAN", "program": "dft", "energy_above_hull_meV_per_atom": 26}, "notes_on_the_results": {"notes": ["By their coarse meshes of k-points, the list's energies can be several meV off.", "Spins are opposed in all of the Co–Co pairs at 3.69 Å and in half at 3.80 Å. The spins form (101) layers 1.2 to 2.4 Å apart, two up and two down.", "This is the lowest state found from 14 collinear starts. The list's distances and energies, per Co, are from rougher runs with fewer k-points, on the structure relaxed from parallel spins. With the two compared states relaxed and with the full k-points, this state lies 85 meV per Co below parallel spins. The list leaves out further states, from −29 up."]}}